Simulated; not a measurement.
{"series": "Be on C's site in different crystals, at a charge of −2, as a scatterer of heat", "what_changes": "the host, in order of its own conductivity", "about": "These values are gathered from the members' own records, and the series may have further members that aren't given here. A pair of members is compared in the methods that have both. The methods disagree on it if two put it in opposite orders, each by more than any stated margin, and it's otherwise too close to tell if one is within that margin. Signs are counted likewise. A percentage is null where the mean size is within the margin. Agreement between methods doesn't show that they're right.", "quantities": [{"quantity": "the thermal resistivity that 1e20 defects per cm³ add at 300 K, in m K/kW", "methods_and_checks": ["Each value is from VASP's force constants in that method, our T-matrix for one defect, and phono3py's Boltzmann equation, with our own sum over the three lowest branches. HSE06 and PBEsol take part of their force constants from r²SCAN, so the three aren't independent. Scattering by free carriers is left out, and for dopants that give them the measured added resistivity is typically four times r²SCAN's. For other impurities r²SCAN's is typically off by a factor of 1.6, either way. Both missed our pass mark of 1.5. Defects nearly always lower the conductivity, so the tally of signs says little here."], "members": [{"member": "4H-SiC", "note": "It's at 2a (0, 0, 0.1874).", "r²SCAN": 1.42, "HSE06": 1.44, "PBEsol": 1.75}, {"member": "diamond", "r²SCAN": 0.347, "HSE06": 0.313, "PBEsol": 0.353}], "agreement": {"all methods": {"on_each_member's_sign": {"agree": 2, "disagree": 0}, "on_each_pair's_order": {"agree": 1, "disagree": 0}}, "HSE06 against r²SCAN": {"on_each_member's_sign": {"agree": 2, "disagree": 0}, "on_each_pair's_order": {"agree": 1, "disagree": 0}, "mean_difference": -0.007, "mean_absolute_difference_as_percent_of_the_mean_size": 3.1, "mean_absolute_difference_in_changes_between_members_as_percent_of_their_mean_size": 5.0}, "PBEsol against r²SCAN": {"on_each_member's_sign": {"agree": 2, "disagree": 0}, "on_each_pair's_order": {"agree": 1, "disagree": 0}, "mean_difference": 0.168, "mean_absolute_difference_as_percent_of_the_mean_size": 19.0, "mean_absolute_difference_in_changes_between_members_as_percent_of_their_mean_size": 30.2}}}, {"quantity": "the fall in the conductivity, as a mean over directions, at 300 K with 1e20 defects per cm³, in per cent", "methods_and_checks": ["Each value is from VASP's force constants in that method, our T-matrix for one defect, and phono3py's Boltzmann equation, with our own sum over the three lowest branches. HSE06 and PBEsol take part of their force constants from r²SCAN, so the three aren't independent. Scattering by free carriers is left out, and for dopants that give them the measured added resistivity is typically four times r²SCAN's. For other impurities r²SCAN's is typically off by a factor of 1.6, either way. Both missed our pass mark of 1.5. Defects nearly always lower the conductivity, so the tally of signs says little here."], "members": [{"member": "4H-SiC", "note": "It's at 2a (0, 0, 0.1874).", "r²SCAN": 36.8, "HSE06": 39.5, "PBEsol": 42.0}, {"member": "diamond", "r²SCAN": 43.9, "HSE06": 44.0, "PBEsol": 44.0}], "agreement": {"margin": 1.0, "all methods": {"on_each_member's_sign": {"agree": 2, "disagree": 0}, "on_each_pair's_order": {"agree": 1, "disagree": 0}}, "HSE06 against r²SCAN": {"on_each_member's_sign": {"agree": 2, "disagree": 0}, "on_each_pair's_order": {"agree": 1, "disagree": 0}, "mean_difference": 1.4, "mean_absolute_difference_as_percent_of_the_mean_size": 3.5, "mean_absolute_difference_in_changes_between_members_as_percent_of_their_mean_size": 36.6}, "PBEsol against r²SCAN": {"on_each_member's_sign": {"agree": 2, "disagree": 0}, "on_each_pair's_order": {"agree": 1, "disagree": 0}, "mean_difference": 2.65, "mean_absolute_difference_as_percent_of_the_mean_size": 6.6, "mean_absolute_difference_in_changes_between_members_as_percent_of_their_mean_size": 71.8}}}, {"quantity": "the guest's mean stiffness against being moved alone, as a change in per cent from that of the atom that it replaces", "methods_and_checks": ["Each value is from VASP's force constants in that method, our T-matrix for one defect, and phono3py's Boltzmann equation, with our own sum over the three lowest branches. HSE06 and PBEsol take part of their force constants from r²SCAN, so the three aren't independent. Scattering by free carriers is left out, and for dopants that give them the measured added resistivity is typically four times r²SCAN's. For other impurities r²SCAN's is typically off by a factor of 1.6, either way. Both missed our pass mark of 1.5."], "members": [{"member": "4H-SiC", "note": "It's at 2a (0, 0, 0.1874).", "r²SCAN": -4.0, "HSE06": -5.0, "PBEsol": -6.0}, {"member": "diamond", "r²SCAN": -32.0, "HSE06": -32.0, "PBEsol": -30.0}], "agreement": {"margin": 2.0, "all methods": {"on_each_member's_sign": {"agree": 2, "disagree": 0}, "on_each_pair's_order": {"agree": 1, "disagree": 0}}, "HSE06 against r²SCAN": {"on_each_member's_sign": {"agree": 2, "disagree": 0}, "on_each_pair's_order": {"agree": 1, "disagree": 0}, "mean_difference": -0.5, "mean_absolute_difference_as_percent_of_the_mean_size": 2.8, "mean_absolute_difference_in_changes_between_members_as_percent_of_their_mean_size": 3.6}, "PBEsol against r²SCAN": {"on_each_member's_sign": {"agree": 2, "disagree": 0}, "on_each_pair's_order": {"agree": 1, "disagree": 0}, "mean_difference": 0.0, "mean_absolute_difference_as_percent_of_the_mean_size": 11.1, "mean_absolute_difference_in_changes_between_members_as_percent_of_their_mean_size": 14.3}}}]}